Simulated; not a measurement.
{"formula": "C7H11N3O2S", "space_group": "P-1", "property": "orbital make-up of the electronic states", "method": {"name": "r²SCAN+rVV10, with Löwdin's projections of the states", "program": "our DFT code", "known_error": "In our tests on 61 crystals, our DFT code and VASP agreed within 0.05 eV on a centre and 1 point on a share nine times in ten, but another choice of orbitals often changes a share by 10 to 60% of itself, and typically moves a centre by 0.1 eV, or by 0.3 for an early metal's d and 0.7 for a metal's p."}, "notes": ["Our DFT code projects the states on free atoms' orbitals, made orthogonal by Löwdin's method, and our own script averages over energy, so counts and shares are approximate.", "A shell's centre is the mean energy of the middle 80% of its filled states, over all its element's atoms, and its marks are the means around their 10% and 90% points. Its count includes its share of the bonds, so a formally empty shell has one too.", "What a shell has below the lowest energy that is counted, as in the 2s bands of N, O and F, is left out, so its count can be short.", "Energies are from the valence-band top, and states are counted down to −12 eV. A shell may have gaps between its marks, so its centre is a mean and needn't be a level. Weight in a distant band can pull a mark far out, and the centre too.", "The shares of the highest filled and the lowest empty state are means over any states that are degenerate with them. Those within 0.3 eV can differ, since a flatter band nearby can outweigh that state.", "The rest of the states lies in shells that aren't named, such as most elements' outer s, or in no orbital, as between the atoms.", "The remaining notes are on the crystal's structure and ground state.", "In a crystal of molecules, the gap in r²SCAN+rVV10 was typically 35 to 45% narrower than by G₀W₀ in our tests."], "structure": {"cell": {"a": 6.404, "b": 7.398, "c": 9.786, "alpha": 96.45, "beta": 96.11, "gamma": 102.65}, "sites": [["C", "2i", 0.0539, 0.4879, 0.34], ["C", "2i", 0.1327, 0.2579, 0.7347], ["C", "2i", 0.2088, 0.3095, 0.8906], ["C", "2i", 0.2555, 0.7691, 0.3499], ["C", "2i", 0.2658, 0.4895, 0.3864], ["C", "2i", 0.3251, 0.9734, 0.3499], ["C", "2i", 0.3875, 0.2117, 0.9304], ["H", "2i", 0.0866, 0.9189, 0.0546], ["H", "2i", 0.0821, 0.1064, 0.7088], ["H", "2i", 0.269, 0.4609, 0.9151], ["H", "2i", 0.2685, 0.3066, 0.6788], ["H", "2i", 0.2755, 0.0485, 0.439], ["H", "2i", 0.2568, 1.0198, 0.257], ["H", "2i", 0.3314, 0.3746, 0.4155], ["H", "2i", 0.3335, 0.0603, 0.899], ["H", "2i", 0.4402, 0.2391, 0.042], ["H", "2i", 0.5003, 0.0137, 0.3581], ["H", "2i", 0.5266, 0.262, 0.8777], ["O", "2i", 0.0966, 0.8106, 0.6384], ["O", "2i", 0.3035, 0.6444, 0.7283], ["N", "2i", 0.0491, 0.6679, 0.3159], ["N", "2i", 0.1258, 0.6629, 0.677], ["N", "2i", 0.3887, 0.6636, 0.392], ["S", "2i", 0.0125, 0.7361, 1.005]], "relaxed_in": "r²SCAN+rVV10", "starting_structure": "a measured one from the Crystallography Open Database"}, "values": {"filled_shells": {"C 2p": {"electrons_per_atom": 2.8, "centre_eV": -4.99, "lower_mark_eV": -9.0, "upper_mark_eV": -1.5}, "H 1s": {"electrons_per_atom": 0.7, "centre_eV": -5.11, "lower_mark_eV": -9.6, "upper_mark_eV": -2.7}, "O 2p": {"electrons_per_atom": 4.4, "centre_eV": -3.5, "lower_mark_eV": -8.4, "upper_mark_eV": -1.3}, "N 2p": {"electrons_per_atom": 2.9, "centre_eV": -5.37, "lower_mark_eV": -9.6, "upper_mark_eV": -1.3}, "S 3p": {"electrons_per_atom": 4.3, "centre_eV": -2.15, "lower_mark_eV": -5.9, "upper_mark_eV": -0.1}}, "shares_within_0.3_eV_of_the_valence_band_top_percent": {"S 3p": 62, "C 2p": 27, "O 2p": 4, "N 2p": 3, "H 1s": 2, "the rest": 2}, "shares_within_0.3_eV_of_the_conduction_band_bottom_percent": {"O 2p": 41, "N 2p": 32, "C 2p": 22, "H 1s": 2, "the rest": 3}, "shares_of_the_highest_filled_state_percent": {"S 3p": 84, "C 2p": 12, "H 1s": 1, "O 2p": 1, "the rest": 2}, "shares_of_the_lowest_empty_state_percent": {"O 2p": 42, "N 2p": 32, "C 2p": 21, "H 1s": 2, "the rest": 3}}, "ground_state": {"method": "r²SCAN+rVV10", "program": "our DFT code", "energy_above_hull_meV_per_atom": 323, "magnetic_order": "none"}, "run_times": {"this_property": ["Our DFT code, r²SCAN+rVV10 single point with density of states (48 atoms, 48 k-points, 432-point k-mesh for the density of states): 2.2 min on 16 vCPUs (Intel Xeon)."]}}